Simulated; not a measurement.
{"formula": "AgCrP2Se6", "space_group": "C2", "property": "Bader charges", "method": {"name": "r²SCAN+rVV10, with Bader's analysis of the density", "program": "our DFT code", "known_error": "In our tests on over 100 crystals, our DFT code's and VASP's mean charges of an element differed by 0.01 e in the median, and by about 0.3 e at most, in perchlorates, where our DFT code's match a calculation with all the electrons."}, "notes": ["A Bader charge is not an oxidation state: in a salt it's usually smaller, and in an alloy it also counts how the atoms share the space.", "Our own script averages the atoms' charges, and gives any maximum of the density on a bond between two like atoms of a non-metal or metalloid to those atoms.", "The remaining notes are on the crystal's structure and ground state.", "Without a U, the gap in r²SCAN+rVV10 of a compound with moments on an open d shell can be several times too narrow.", "r²SCAN+rVV10 can choose the wrong magnetic order, or give one to a crystal that really has none."], "caution": "The crystal's structure or ground state is in some doubt; see the notes after the results.", "values": {"mean_charges_e": {"Ag": 0.38, "Cr": 1.24, "P": 0.39, "Se": -0.4}, "mean_basin_volumes_Å3": {"Ag": 19.0, "Cr": 11.1, "P": 14.8, "Se": 28.9}}, "structure": {"cell": {"a": 6.32, "b": 10.955, "c": 7.023, "beta": 106.64}, "sites": [["Ag", "2a", 0, 0, 0], ["Cr", "2a", 0, 0.6656, 0], ["P", "4c", 0.0521, 0.3329, 0.1639], ["Se", "4c", 0.2192, 0.5093, 0.2534], ["Se", "4c", 0.2257, 0.6744, 0.7499], ["Se", "4c", 0.2442, 0.8143, 0.2503]], "relaxed_in": "r²SCAN+rVV10", "starting_structure": "a calculated one from the Materials Project"}, "ground_state": {"method": "r²SCAN+rVV10", "program": "our DFT code", "energy_above_hull_meV_per_atom": 0, "magnetic_order": "ferromagnetic", "kind_of_order_is_decided_in_this_method": false}, "notes_on_the_results": {"notes": ["The remaining notes are on the crystal's structure and ground state.", "The magnetic order is undecided, since the lowest states are too close to rank with confidence.", "The gap depends on the order: in r²SCAN+rVV10 and on the same k-points, another state, with opposed spins and no net moment, has a gap that is 0.11 eV wider."]}, "run_times": {"this_property": ["Our DFT code, r²SCAN+rVV10 single point with Bader charges (10 atoms, 192 k-points, spin-polarised): 42 s on 16 vCPUs (AMD EPYC)."]}}